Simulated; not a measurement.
{"formula": "KHfS2F", "space_group": "P2_1/m", "property": "point defect", "of": {"defect": "F vacancy"}, "method": {"name": "DD-RSH-CAM supercell at one k-point, with the atoms held where r²SCAN left them after a search in PBEsol, and corrected for its size", "program": "VASP 6.6.1, with our DFT code for the band gap and the permittivities, and pydefect 0.10.1 for the correction", "known_error": "Seven anion vacancies' levels were 0.2 eV from measured ones on average."}, "notes": ["Charges from +1 to −1 were calculated, in a supercell of 50 atoms whose images lie 10.3 Å apart. There, at one mean-value k-point, away from Γ, VASP relaxed four defect structures with PBEsol, and then, with r²SCAN, the best at each charge that the defect held. A relaxation stops, often at its first step in the second functional, once it is predicted to gain under 4 meV more in the first or 8 meV in the second, and that gain is counted. One that runs out of steps may have up to 50 meV left. The size correction (after Kumagai and Oba) uses a static permittivity of 6 to 27 by axis.", "A shallow level's depth isn't the hybrid's own, since the model takes its mass and permittivity from the study in r²SCAN.", "The remaining notes are on the crystal's structure and ground state.", "The gap in r²SCAN is typically 20 to 30% too narrow, by our tests."], "caution": "Some of these results are doubtful; see the notes after them.", "structure": {"cell": {"a": 7.565, "b": 3.702, "c": 8.61, "beta": 107.87}, "sites": [["K", "2e", 0.203, 0.25, 0.3039], ["Hf", "2e", 0.3259, 0.25, 0.8231], ["S", "2e", 0.657, 0.25, 0.3662], ["S", "2e", 0.6822, 0.25, 0.9657], ["F", "2e", 0.0506, 0.25, 0.7591]], "relaxed_in": "r²SCAN", "starting_structure": "a guess, made by putting other elements into another crystal's structure, and relaxing or resizing it with learned potentials"}, "values": {"host_band_gap_eV": 3.7, "stable_charges": [1, 0], "further_charges_may_be_stable": true, "transition_levels": [{"charges": "+1/0", "above_valence_band_eV": 3.62, "below_conduction_band_eV": 0.08, "kind": "shallow donor"}]}, "ground_state": {"method": "r²SCAN", "program": "our DFT code", "energy_above_hull_meV_per_atom": 0, "magnetic_order": "none"}, "notes_on_the_results": {"notes": ["VASP then ran DD-RSH-CAM on two of the defect's structures and on the perfect cell, with the atoms held. Those are the states that were stable in r²SCAN or might become so, and the hybrid hasn't tested any other charge. The valence-band top is the perfect cell's highest level, moved by r²SCAN's step from its k-point to the true top, and the gap of 3.7 eV is DD-RSH-CAM's by our DFT code. These values leave out spin–orbit coupling, which hardly changes the ground state's gap. DD-RSH-CAM's share of exact exchange falls from 100% at short range to 24% at long range, which is the inverse of the crystal's electronic permittivity, and is half way between at 0.4 Å. Where a band edge is made of d levels whose shell isn't full, DD-RSH-CAM's gap can be far too wide: by 1 to 3 eV in the monoxides from MnO to NiO (Liu et al., 2020, J. Phys.: Condens. Matter 32, 015502). In our tests it is 0.7 eV too wide in TiO₂, whose shell is empty, and in LiCoO₂, whose cobalt has no moment, it is 6.5 eV where HSE06 gives 4.2.", "As the Fermi level rises through the gap, the defect's charge goes from +1 to 0. (+1/0) is shallow: no deeper state of its electron was found, and a hydrogen-like model with a calculated band mass of 0.74 free-electron masses binds it by roughly 0.082 eV. No negative state was found to be stable in the gap.", "Counting from the valence-band top, the study from r²SCAN's energies, in HSE06's gap of 2.7 eV, has (+1/0) shallow, about 0.082 eV from the conduction-band bottom by a hydrogen-like model.", "At a charge of +1, its nearest Hf (at first 1.98 Å away) moves about 0.4 Å outwards.", "In DD-RSH-CAM some of the charge is in a band at a charge of 0, so that state is left out.", "These further numbers aren't settled. A state at a charge of 0 isn't counted, since some of the charge is in a band. If it is counted, then by DD-RSH-CAM's own states, at +1 and 0, (+1/0) lies 0.38 eV below the conduction-band bottom. The energy of so spread an electron depends on the cell. At its one k-point, the perfect crystal's lowest empty level lies 0.15 eV above the conduction-band bottom, and the electron gains up to 0.41 eV by exchange with itself.", "The study in r²SCAN has these doubts, which the hybrid hasn't tested. With the Fermi level at the valence-band top, S on F's site and a distant vacancy of S together cost 0.6 eV less, so there this vacancy may turn into such a pair."]}, "run_times": {"this_property": ["Our DFT code, r²SCAN DFPT permittivity and Born charges with their ground state (10 atoms, 72 k-points, further k-points of its own for the field's response): 34 s on 16 vCPUs (AMD EPYC).", "Our DFT code, RPA@r²SCAN dielectric matrix at one q-point with its ground state (10 atoms, 3 k-points, 957 empty bands, 150 eV screening cutoff): 10 s on 16 vCPUs (AMD EPYC).", "Our DFT code, DD-RSH-CAM single point (10 atoms, 48 k-points): 2.0 min on 16 vCPUs (Intel Xeon).", "Our DFT code, DD-RSH-CAM's screened stand-in single point with band energies (10 atoms, 48 k-points, bands at 2 k-points): 1.8 min on 16 vCPUs (Intel Xeon).", "Our DFT code, r²SCAN single point (10 atoms, 36 k-points): 15 s on 4 vCPUs (Intel Xeon).", "Our DFT code, HSE06 single point with band energies (10 atoms, 48 k-points, bands at 2 k-points): 1.9 min on 16 vCPUs (Intel Xeon).", "Our DFT code, r²SCAN single point with band energies (10 atoms, 80 k-points, bands at 4 k-points): 20 s on 4 vCPUs (Intel Xeon).", "Our DFT code, r²SCAN DFPT Γ-point phonons, permittivity and Born charges with their ground state (10 atoms, 72 k-points, further k-points of its own for the field's response): 42 s on 16 vCPUs (AMD EPYC).", "pydefect, finite-size charge corrections, 4 runs: 2 to 3 s each on 4 vCPUs, summing to 10 s.", "Its runs, timed or not, include those on the perfect crystal, and the semilocal search for the defect's structures."]}}